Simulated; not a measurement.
{"formula": "Ba2NpO2(PO4)2", "space_group": "C2/m", "property": "magnetic ground state among collinear orders", "method": {"name": "r²SCAN", "program": "dft", "known_error": "On compounds of Ce, Yb and the actinides in our tests, it told rightly whether a magnet has a net moment or is an antiferromagnet in 29 of 41, and gave moments to 30 of 43 that have no magnetic order."}, "notes": ["The moments are spins alone, and a site's is that within a sphere whose radius is about 0.4 of its atom's shortest bond.", "A label such as O1 counts that element's sites, in the structure's order.", "The values with spin–orbit coupling rest on a further run, with no atom moved and the spins started along c. All the others leave it out. A small change in an actinide's spin doesn't show that the coupling matters little.", "A partly filled 5f shell has several states in r²SCAN, and a calculation can end in one that is up to 0.1 eV per atom above the lowest, with another gap and another ranking of the magnetic orders.", "The moments on neptunium are the spins alone, without the orbital moment, which opposes the spin and is usually as large or larger. The real moments on neptunium, and their order, may be quite different, or they may vanish.", "r²SCAN puts the filled 5f levels of neptunium too high and the empty ones too low, so the real gap may be much wider than r²SCAN's, as it was by 1.5 to 2 eV in our tests of three dioxides.", "With spin–orbit coupling a gap in r²SCAN is usually too narrow, so it needn't be nearer the real one than the gap without."], "caution": "Some of these results are doubtful; see the notes after them.", "structure": {"cell": {"a": 12.574, "b": 5.456, "c": 7.008, "beta": 103.03}, "sites": [["Ba", "4i", 0.3375, 0, 0.2928], ["Np", "2a", 0, 0, 0], ["P", "4i", 0.3526, 0, 0.7755], ["O", "4i", 0.0297, 0, 0.7651], ["O", "4i", 0.2433, 0, 0.6291], ["O", "4i", 0.4483, 0, 0.6772], ["O", "8j", 0.1409, 0.2734, 0.0843]], "relaxed_in": "r²SCAN", "starting_structure": "a guess, made by putting other elements into another crystal's structure, and relaxing or resizing it with learned potentials"}, "values": {"magnetic_order": "ferromagnetic", "kind_of_order_is_decided_in_this_method": false, "net_moment_μB_per_formula_unit": 1.0, "magnetisation_T": 0.05, "site_moments_μB": {"Np": 0.8, "O1": -0.03}, "with_spin_orbit": {"sizes_of_spin_moments_μB": {"Np": 0.75}, "net_spin_moment_μB_per_formula_unit": 0.94}, "without_it_on_the_same_k_points": {"sizes_of_spin_moments_μB": {"Np": 0.8}, "net_spin_moment_μB_per_formula_unit": 1.0}, "list_of_orders": [{"order": "spins opposed in all of the Np–Np pairs at 5.46 Å, half at 6.85 Å and none at 7.01 Å", "energy_meV_per_magnetic_atom": -0.1}, {"order": "spins opposed in all of the Np–Np pairs at 5.46 Å, half at 6.85 Å and all at 7.01 Å", "energy_meV_per_magnetic_atom": -0.1}, {"order": "spins opposed in none of the Np–Np pairs at 5.46 Å, none at 6.85 Å and all at 7.01 Å", "energy_meV_per_magnetic_atom": 0.0}, {"order": "parallel spins", "energy_meV_per_magnetic_atom": 0}]}, "ground_state": {"method": "r²SCAN", "program": "dft", "energy_above_hull_meV_per_atom": 0}, "notes_on_the_results": {"notes": ["By their coarse meshes of k-points, the list's energies can be several meV off.", "The lowest orders that were compared lie within 1 meV per magnetic atom of each other, so in this method the crystal would order only below about 10 K, if at all, unless other pairs of spins couple more strongly.", "The magnetic order is undecided, since the lowest states are too close to rank with confidence. One of them has opposed spins and no net moment, and the values are for another.", "No state is clearly lower than this one, of those found from seven collinear starts. The list's distances and energies, per Np, are from rougher runs with fewer k-points, on the structure relaxed from parallel spins. With the full k-points, and relaxed only where that promised a gain, the best other state lies 0.1 meV per Np lower. That is so slight that parallel spins are shown by convention. The gap depends on the order: in r²SCAN and on the same k-points, another state, with opposed spins and no net moment, has a gap that is 0.06 eV wider. The list leaves out further states, from 0.0 up."]}}